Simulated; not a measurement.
{"formula": "SrCu2GaAl2", "space_group": "Cmcm", "property": "Bader charges", "method": {"name": "r²SCAN, with Bader's analysis of the density", "program": "our DFT code", "known_error": "In our tests on over 100 crystals, our DFT code's and VASP's mean charges of an element differed by 0.01 e in the median, and by about 0.3 e at most, in perchlorates, where our DFT code's match a calculation with all the electrons."}, "notes": ["A Bader charge is not an oxidation state: in a salt it's usually smaller, and in an alloy it also counts how the atoms share the space.", "Our own script averages the atoms' charges, and gives any maximum of the density on a bond between two like atoms of a non-metal or metalloid to those atoms.", "Electrons between the atoms, as in an electride, count as an atom's unless the density has a maximum there."], "structure": {"cell": {"a": 10.449, "b": 8.116, "c": 5.138}, "sites": [["Sr", "4c", 0, 0.1655, 0.25], ["Cu", "8e", 0.2951, 0, 0], ["Ga", "4c", 0, 0.5746, 0.25], ["Al", "8g", 0.1974, 0.7718, 0.25]], "relaxed_in": "r²SCAN", "starting_structure": "a calculated one from the Open Quantum Materials Database"}, "values": {"mean_charges_e": {"Sr": 1.3, "Cu": -1.16, "Ga": -0.73, "Al": 0.88}, "mean_basin_volumes_Å3": {"Sr": 19.8, "Cu": 19.7, "Ga": 21.2, "Al": 14.3}}, "ground_state": {"method": "r²SCAN", "program": "our DFT code", "energy_above_hull_meV_per_atom": 65, "magnetic_order": "none"}, "run_times": {"this_property": ["Our DFT code, r²SCAN single point with Bader charges (12 atoms, 448 k-points): 16 s on 16 vCPUs (AMD EPYC)."]}}